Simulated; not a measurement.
{"formula": "NbFe2Pd9", "space_group": "P4/mmm", "property": "relaxed structure and formation energy", "method": {"name": "r²SCAN", "program": "dft", "known_error": "On magnetic metals in our tests, it missed measured formation enthalpies by 0.08 eV per atom and volumes by 2% on average. Its competing phases and elements may have used any of our builds. Put on one zero, their energies agreed within 0.13 meV per atom in nine of ten, but about one magnetic run in fifty ended in another state."}, "notes": ["A learned potential took the relaxation's first steps, and DFT finished it. No distortion of lower symmetry was looked for, except any that an order of spins or orbitals brings, so the crystal may be unstable against one.", "The hull is built from a list of measured and predicted phases of these elements, in the same method. Most of those were relaxed by a learned potential and then loosely by DFT, which in a few left the potential's cell as it was.", "In our tests the cohesive energies of 22 transition metals missed by 0.4 eV per atom on average, and a compound carries its elements' errors in proportion.", "The states at the Fermi level are averaged over about 0.1 eV.", "A label such as Pd1 counts that element's sites, in the structure's order.", "The formation energy is relative to bcc Nb, ferromagnetic bcc Fe and fcc Pd (ferromagnetic in r²SCAN, unlike the real metal; the moments lower that metal by about 10 meV per Pd atom).", "Our list of phases has no other structure of this formula, so none was compared.", "r²SCAN puts the magnetic metals Cr, Fe and Co too low in energy beside many of their compounds, so one that has been made can seem unstable, most of all where that element is among its competing phases. In our tests, the formation energies of CoSb, Co₂P, Zr₂Co, HfCo₂, FeGe, FeSi and Cr₃Si lay about 0.1 to 0.2 eV per atom above measured ones, but those of Pt's alloys with Cr or Fe (CrPt₃, FePt, FePt₃ and Fe₃Pt) lay about as far below.", "r²SCAN can give a metal moments that are too large, or that the real one lacks, and can choose the wrong order."], "caution": "Some of these results are doubtful; see the notes after them.", "values": {"formation_energy_eV_per_atom": -0.26, "energy_above_hull_meV_per_atom": 0, "cohesive_energy_eV_per_atom": 4.65, "band_gap_eV": 0.0, "states_at_fermi_level_per_eV_per_atom": 0.28, "unenhanced_sommerfeld_coefficient_mJ_per_K2_per_mol_of_atoms": 0.65, "density_g_per_cm3": 10.93, "volume_Å3_per_atom": 14.72, "magnetic_order": "antiferromagnetic", "kind_of_order_is_decided_in_this_method": true, "net_moment_μB_per_formula_unit": 0.0, "dimensions_of_bonding": 3, "is_polar": false, "nearest_neighbours_Å": {"Fe–Pd": 2.69, "Nb–Pd": 2.75, "Pd–Pd": 2.75}, "neighbours": {"Nb": "12 Pd at 2.75 Å [cuboctahedron]", "Fe": "12 Pd (4 at 2.69, 4 at 2.75 and 4 at 2.82 Å) [cuboctahedron]", "Pd1": "4 Nb at 2.75 Å and 8 Pd at 2.75 Å [cuboctahedron]", "Pd2": "4 Fe at 2.69 Å and 8 Pd at 2.75 Å [cuboctahedron]", "Pd3": "8 Pd at 2.75 Å and 4 Fe at 2.75 Å [cuboctahedron]", "Pd4": "8 Pd at 2.75 Å, 2 Nb at 2.75 Å and 2 Fe at 2.82 Å [cuboctahedron]"}, "shortest_distances_of_other_pairs_Å": {"Fe–Fe": 3.71, "Nb–Nb": 3.89, "Nb–Fe": 3.99}, "lowest_mixture_of_other_formulas": [{"formula": "FePd2", "space_group": "I4/mmm", "share_of_atoms": 0.5, "formation_energy_eV_per_atom": -0.161, "structure_is_from": "Alexandria"}, {"formula": "NbPd5", "space_group": "Cmmm", "share_of_atoms": 0.5, "formation_energy_eV_per_atom": -0.357, "structure_is_from": "Alexandria"}], "energy_above_that_mixture_meV_per_atom": -1}, "structure": {"cell": {"a": 3.888, "c": 11.685}, "sites": [["Nb", "1a", 0, 0, 0], ["Fe", "2g", 0, 0, 0.3411], ["Pd", "1c", 0.5, 0.5, 0], ["Pd", "2e", 0, 0.5, 0.5], ["Pd", "2h", 0.5, 0.5, 0.333], ["Pd", "4i", 0, 0.5, 0.1665]], "relaxed_in": "r²SCAN", "before_relaxation": {"source": "a calculated one from the Alexandria database", "space_group": "P4/mmm", "cell": {"a": 3.929, "c": 11.756}, "sites": [["Nb", "1a", 0, 0, 0], ["Fe", "2g", 0, 0, 0.3403], ["Pd", "1c", 0.5, 0.5, 0], ["Pd", "2e", 0, 0.5, 0.5], ["Pd", "2h", 0.5, 0.5, 0.3337], ["Pd", "4i", 0, 0.5, 0.1676]]}}, "notes_on_the_results": {"notes": ["In its magnetic order, a distortion strains the crystal by up to 0.3%, which is averaged out in the structure that is given."]}, "run_times": {"relaxation_and_ground_state": ["The learned potential PET-OMat, first guess at the structure, which DFT may not use (12 atoms): 8 s on 4 vCPUs (AMD EPYC).", "r²SCAN single point, 8 runs (12 atoms): from 14 s (50 k-points, spin-polarised) to 35 s (243 k-points, spin-polarised, light settings) on 4 vCPUs (Intel Xeon), summing to 3.1 min.", "r²SCAN single point, 13 runs (spin-polarised): from 10 s (24 atoms, 98 k-points, light settings) to 88 s (24 atoms, 270 k-points) on 16 vCPUs, summing to 6.3 min.", "r²SCAN relaxation, 2 runs (spin-polarised, 5 steps): 21 s (12 atoms, 200 k-points) and 48 s (24 atoms, 120 k-points) on 16 vCPUs (Intel Xeon).", "r²SCAN single point with band energies (24 atoms, 270 k-points, bands at 120 k-points, spin-polarised): 2.7 min on 16 vCPUs (Intel Xeon).", "Together these used 2.9 vCPU-hours."]}}